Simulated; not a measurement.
{"formula": "NbB", "space_group": "Cmcm", "property": "phonon spectrum", "method": {"name": "harmonic phonons by finite displacements in r²SCAN", "program": "The DFT code for the forces and phonopy 4.13 for the interpolation, with our own scripts for the force constants and sums", "known_error": "In our tests on crystals that r²SCAN makes metals without moments, the entropy at 298 K was typically 2% from the measured one and at worst 13% too low (13 crystals), the highest optical frequency at Γ, without any longitudinal shift, typically 4% and at worst 14% (14), and the zone's boundary wasn't tested."}, "notes": ["The force constants are from frozen waves at 12 distinct wavevectors, on a superlattice that is at least 9 Å across.", "The electrons are smeared by 0.15 eV, which weakens any anomaly that comes from the Fermi surface.", "On a superlattice under 10 Å across the displacements may be off by 5% or more, since it has few of the long waves on which they rest.", "The sums over the modes are given whether or not the crystal survives to each temperature, and leave out anharmonicity, thermal expansion and the electrons' part.", "The k-points can move a metal's low modes far: in our tests a denser mesh raised one by half in one metal, and made a large imaginary one real in another.", "An instability that the Fermi surface causes between the calculated wavevectors could be missed, as could a weak one to a uniform strain.", "The Debye temperature is that of a Debye spectrum with the same mean frequency, and can lie far from the usual one, which rests on the sound waves.", "The dispersion's lines are in the reciprocal axes of the conventional cell, and run from Γ up to the wave that doubles the primitive cell. A point with * is interpolated, which is least sure for the lowest branches, and can make a real mode imaginary. On a superlattice under 10 Å across, a low mode with * can be off by half or more, as one was in our test of HfVGe.", "Wavevectors q are in the reciprocal axes of the conventional cell."], "structure": {"cell": {"a": 3.299, "b": 8.744, "c": 3.166}, "sites": [["Nb", "4c", 0, 0.1453, 0.25], ["B", "4c", 0, 0.4417, 0.25]], "relaxed_in": "r²SCAN", "starting_structure": "a measured one from the Crystallography Open Database"}, "values": {"has_imaginary_modes": false, "highest_frequency_cm-1": 661, "optical_frequencies_at_gamma_cm-1": [223, 226, 283, 474, 499, 565, 566, 570, 603], "frequencies_at_zone_boundary_cm-1": {"q = (1, 0, 0)": [165, 173, 180, 194, 243, 255, 469, 503, 551, 558, 608, 610], "q = (1, 0, 1/2)": [211, 211, 229, 229, 298, 298, 514, 514, 561, 561, 638, 638], "q = (1/2, 1/2, 0)": [211, 218, 230, 244, 245, 261, 465, 467, 576, 601, 631, 639], "q = (0, 0, 1/2)": [219, 219, 229, 229, 287, 287, 496, 496, 556, 556, 646, 646], "q = (1/2, 1/2, 1/2)": [233, 233, 244, 244, 274, 274, 514, 514, 604, 604, 628, 628]}, "dispersion_cm-1": {"(ζ, 0, 0)": {"ζ = 0": [0, 0, 0, 223, 226, 283, 474, 499, 565, 566, 570, 603], "ζ = 1/4*": [136, 146, 179, 239, 241, 271, 471, 476, 564, 584, 607, 619], "ζ = 1/2": [216, 222, 231, 238, 247, 255, 462, 466, 575, 602, 631, 640], "ζ = 3/4*": [192, 199, 201, 214, 242, 256, 467, 487, 578, 597, 600, 619], "ζ = 1": [165, 173, 180, 194, 243, 255, 469, 503, 551, 558, 608, 610]}, "(0, ζ, 0)": {"ζ = 0": [0, 0, 0, 223, 226, 283, 474, 499, 565, 566, 570, 603], "ζ = 1/4*": [50, 52, 81, 224, 226, 286, 473, 499, 563, 571, 576, 606], "ζ = 1/2": [96, 99, 152, 221, 222, 288, 472, 502, 557, 568, 596, 611], "ζ = 3/4*": [139, 140, 206, 207, 210, 276, 470, 503, 552, 562, 606, 611], "ζ = 1": [165, 173, 180, 194, 243, 255, 469, 503, 551, 558, 608, 610]}, "(0, 0, ζ)": {"ζ = 0": [0, 0, 0, 223, 226, 283, 474, 499, 565, 566, 570, 603], "ζ = 1/8*": [70, 76, 107, 226, 237, 279, 489, 493, 561, 562, 569, 618], "ζ = 1/4*": [136, 142, 195, 233, 263, 269, 484, 523, 556, 557, 566, 646], "ζ = 3/8*": [190, 191, 232, 246, 265, 285, 483, 517, 553, 561, 601, 661], "ζ = 1/2": [219, 219, 229, 229, 287, 287, 496, 496, 556, 556, 646, 646]}}, "density_of_states": {"bin_width_cm-1": 40, "percent_of_modes": [0, 0, 1, 2, 6, 21, 18, 3, 0, 0, 0, 4, 10, 5, 17, 10, 4]}, "mean_frequency_cm-1": 397, "mean_frequency_by_element_cm-1": {"Nb": 236, "B": 557}, "debye_temperature_of_the_mean_frequency_K": 761, "widest_gap_cm-1": 161, "branch_groups": [{"branches": 6, "range_cm-1": [0, 299], "kinetic_energy_percent": {"Nb": 98}}, {"branches": 6, "range_cm-1": [460, 661], "kinetic_energy_percent": {"B": 98}}], "zero_point_energy_meV_per_atom": 73.8, "vibrational_free_energy_meV_per_atom": {"50 K": 74, "100 K": 73, "200 K": 67, "298 K": 55, "600 K": -18, "1000 K": -170}, "vibrational_entropy_J_per_K_mol_atoms": {"50 K": 0.3, "100 K": 2.4, "200 K": 9.1, "298 K": 15.5, "600 K": 30.1, "1000 K": 42.2}, "isochoric_heat_capacity_J_per_K_mol_atoms": {"50 K": 1.1, "100 K": 5.8, "200 K": 13.7, "298 K": 18.2, "600 K": 22.9, "1000 K": 24.2}, "isochoric_specific_heat_at_298_K_J_per_g_K": 0.351, "mean_on_site_force_constant_N_per_m": {"Nb": 326, "B": 202}, "rms_displacement_along_one_axis_at_298_K_Å": {"Nb": 0.044, "B": 0.062}, "rms_displacement_along_one_axis_at_0_K_Å": {"Nb": 0.029, "B": 0.054}, "rms_displacement_by_axis_at_298_K_Å": {"Nb": {"a": 0.045, "b": 0.044, "c": 0.042}, "B": {"a": 0.06, "b": 0.064, "c": 0.06}}}, "measured": ["Measured: Debye temperature 566 K (0 K).", "Measured: Debye temperature 566 K (calorimetric, traces of Nb3B2, low-temperature specific heat).", "Measured: standard entropy 18.6 J/(K·mol of atoms) (298 K).", "Measured: standard entropy 8.91 cal/(mol K), or 18.6 J/(K·mol of atoms) (298 K)."], "ground_state": {"method": "r²SCAN", "program": "dft", "energy_above_hull_meV_per_atom": 0, "magnetic_order": "none"}, "notes_on_the_results": {"notes": ["The zone's boundary is listed only where a wave doubles the cell. The softest mode there has 92% of its kinetic energy on Nb, and moves the atoms mostly along a. Nb moves furthest."]}, "run_times": {"this_property": ["r²SCAN single point (4 atoms, 3,200 k-points): 4 s on 4 vCPUs (AMD EPYC).", "r²SCAN single point, 42 runs: from 8 s (4 atoms, 3,200 k-points) to 74 s (16 atoms, 800 k-points) on 16 vCPUs, summing to 27 min.", "phonopy, phonon spectrum and thermal properties from given force constants (4 atoms): 2 s on 4 vCPUs (Intel Xeon).", "phonopy, phonon density of states from given force constants (4 atoms): 1 s on 4 vCPUs (Intel Xeon).", "phonopy, phonon dispersion from given force constants (4 atoms): 1 s on 4 vCPUs (Intel Xeon).", "Together these used 7.3 vCPU-hours."]}}